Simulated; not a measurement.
{"formula": "LaBi2Cu2O4S2", "space_group": "I4/mmm", "property": "orbital make-up of the electronic states", "method": {"name": "r²SCAN+rVV10, with Löwdin's projections of the states", "program": "our DFT code", "known_error": "In our tests on 61 crystals, our DFT code and VASP agreed within 0.05 eV on a centre and 1 point on a share nine times in ten, but another choice of orbitals often changes a share by 10 to 60% of itself, and typically moves a centre by 0.1 eV, or by 0.3 for an early metal's d and 0.7 for a metal's p."}, "notes": ["Our DFT code projects the states on free atoms' orbitals, made orthogonal by Löwdin's method, and our own script averages over energy, so counts and shares are approximate.", "A shell's centre is the mean energy of the middle 80% of its filled states, over all its element's atoms, and its marks are the means around their 10% and 90% points. Its count includes its share of the bonds, so a formally empty shell has one too.", "What a shell has below the lowest energy that is counted, as in the 2s bands of N, O and F, is left out, so its count can be short.", "Energies are from the Fermi level, and states are counted down to −12 eV, or −17 for Bi 6s. A shell may have gaps between its marks, so its centre is a mean and needn't be a level. Weight in a distant band can pull a mark far out, and the centre too.", "Densities of states are of both spins, and are converged to about 5%, except beside narrow peaks and in dips. Those at the Fermi level are averaged over about 0.1 eV, so beside a steep edge they take in its tail.", "The rest of the states lies in shells that aren't named, such as most elements' outer s, or in no orbital, as between the atoms. Most metals' empty p shells aren't projected on, so their neighbours' counts and shares take in part of that weight.", "The d shell of La is wide enough to take in part of the neighbours' states, so its weight in the filled states and at the Fermi level can be too high.", "The f shell of La is empty in the free atom, so its count is mixed in from other states, and its weight in the filled states and at the Fermi level depends much on the projection.", "These states are calculated without spin–orbit coupling, which would split Bi 6p.", "The remaining notes are on the crystal's structure and ground state.", "r²SCAN binds monovalent Cu in oxides too weakly against divalent Cu and the metal, by about 0.1 eV for each Cu atom in our test against measurement. So it makes Cu₂O unstable against CuO and Cu, though the real one is stable."], "values": {"filled_shells": {"La 5d": {"electrons_per_atom": 1.1, "centre_eV": -3.77, "lower_mark_eV": -5.6, "upper_mark_eV": -2.1}, "La 4f": {"electrons_per_atom": 0.2, "centre_eV": -2.52, "lower_mark_eV": -4.8, "upper_mark_eV": -1.6}, "Bi 6s": {"electrons_per_atom": 1.7, "centre_eV": -9.32, "lower_mark_eV": -11.2, "upper_mark_eV": -2.5}, "Bi 6p": {"electrons_per_atom": 1.4, "centre_eV": -4.42, "lower_mark_eV": -5.7, "upper_mark_eV": -2.1}, "Cu 3d": {"electrons_per_atom": 9.6, "centre_eV": -2.37, "lower_mark_eV": -4.1, "upper_mark_eV": -0.8}, "O 2p": {"electrons_per_atom": 4.9, "centre_eV": -3.16, "lower_mark_eV": -5.7, "upper_mark_eV": -1.8}, "S 3p": {"electrons_per_atom": 4.9, "centre_eV": -3.44, "lower_mark_eV": -5.6, "upper_mark_eV": -0.4}}, "states_at_the_fermi_level_per_eV_per_atom": 0.37, "mean_states_per_eV_per_atom_in_ranges_from_the_fermi_level": {"−1.5 to 0 eV": 0.42, "−0.3 to 0 eV": 0.5, "0 to 0.3 eV": 0.3, "0 to 1.5 eV": 0.066}, "shares_at_the_fermi_level_percent": {"S 3p": 51, "Cu 3d": 41, "O 2p": 2, "Bi 6p": 2, "Bi 6s": 1, "the rest": 4}, "states_at_the_fermi_level_per_eV_per_atom_of_its_element": {"La 5d": 0.009, "La 4f": 0.002, "Bi 6s": 0.023, "Bi 6p": 0.039, "Cu 3d": 0.83, "O 2p": 0.021, "S 3p": 1.04}}, "structure": {"cell": {"a": 3.917, "c": 23.704}, "sites": [["La", "2a", 0, 0, 0], ["Bi", "4e", 0, 0, 0.3901], ["Cu", "4d", 0, 0.5, 0.25], ["O", "8g", 0, 0.5, 0.0643], ["S", "4e", 0, 0, 0.1959]], "relaxed_in": "r²SCAN+rVV10", "starting_structure": "a calculated one from the Alexandria database"}, "ground_state": {"method": "r²SCAN+rVV10", "program": "our DFT code", "energy_above_hull_meV_per_atom": 20, "magnetic_order": "none"}, "notes_on_the_results": {"notes": ["Within 1.5 eV of the Fermi level the density of states, per eV and atom and averaged over about 0.1 eV, is highest (0.62) at −0.30 eV. It stays above half of that from −1.33 to +0.13 eV. Unaveraged, it is under 0.002, as in a gap or a very light band, from about +0.33 to +0.98 eV.", "The remaining notes are on the crystal's structure and ground state.", "The ground state's Fermi level lies about 0.3 eV below a gap of about 0.6 eV, with 1 hole between them for every 11 atoms."]}, "run_times": {"this_property": ["Our DFT code, r²SCAN+rVV10 single point with density of states (11 atoms, 9×9×9 k-mesh, 17×17×17 k-mesh for the density of states): 33 s on 16 vCPUs (AMD EPYC)."]}}